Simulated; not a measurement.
{"formula": "CoAl", "space_group": "Pm-3m", "property": "the elastic constants, and the bulk, shear and Young's moduli", "method": {"name": "small strains, starting from the crystal as relaxed in PBEsol", "program": "our DFT code", "run_in": "PBEsol", "as_run": ["Our DFT code strained the relaxed crystal, in PBEsol."], "in_general": "The cell is strained slightly along each independent direction, its atoms are relaxed, and the elastic constants are read from the stresses, in the ground state's own method and magnetic order. The moduli are Hill's means for a dense polycrystal at 0 K. They say how a perfect crystal gives at first, and nothing of when it yields or breaks. Our DFT code, VASP or ABINIT gives the forces and stresses, and our own scripts fit the constants to them. Outside our DFT code they also relax the atoms, and they correct VASP's stress for its cutoff."}, "notes": ["Our DFT code strained the relaxed crystal, in PBEsol."], "structure": {"cell": {"a": 2.823}, "sites": [["Co", "1a", 0, 0, 0], ["Al", "1b", 0.5, 0.5, 0.5]], "relaxed_in": "PBEsol", "starting_structure": "a calculated one from the Open Quantum Materials Database"}, "values": {"bulk_modulus_in_GPa": 195, "shear_modulus_in_GPa": 128, "Young's_modulus_in_GPa": 316}, "notes_on_the_results": {"notes": ["Elastic constants in GPa (atoms relaxed under strains of about 2%): C₁₁ = 327, C₁₂ = 129, C₄₄ = 153.", "A polycrystal, by Hill's mean: bulk modulus 195 GPa, shear modulus 128 GPa, Young's modulus 316 GPa, Poisson's ratio 0.23."]}, "run_times": {"this_calculation": ["Our DFT code, PBEsol relaxation in a fixed cell for the elastic constants, 2 runs (2 atoms, 29×29×29 k-mesh, 1 step): 6 to 17 s each on 16 vCPUs (Intel Xeon)."]}}